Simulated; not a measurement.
{"formula": "LaAlO3", "space_group": "R-3c", "property": "a dopant's or impurity's charge states, levels and formation energy", "of": {"defect": "Ni on Al's site"}, "series": ["Guests on Al's site in LaAlO3 (R-3c)", "Ni on Al's site in different crystals"], "results": {"r²SCAN": {"method": {"name": "r²SCAN supercell at one k-point, searched from several starting structures in PBEsol, corrected for its size, and set against HSE06's band edges", "program": "VASP 6.6.1 for the supercells and the alignment of the band edges, and our DFT code for the host's permittivities, gap in HSE06 and competing phases, with our own scripts for the search, the relaxations and the size correction", "known_error": "As it's run here, against 45 measured levels of 3d metals on a site (19 in Si or Ge), this method was 0.21 eV off on average, or 17% of the gap (101% at worst), and mostly too high, where guessing mid-gap is 24% off. Any that it didn't find in the gap (8) count as at its edge. That missed our pass mark, since it often mistook the change from one guest to another. As it's run here, 30 levels of 3d metals were 0.19 eV from measured ones on average, or 22% of their mean depth, and mostly too high. Any that it didn't find in the gap (1) count as at its edge. The tests of the method as it's run here weren't blind: the calculation, and our rules for which values count, were refined after results on those cases had been seen, though nothing was fitted to them. With earlier builds and no larger supercell, a blind test passed our mark on 28 levels of Ti to Cu, nearly all in tetrahedral semiconductors, whose depths were 0.18 eV from measured ones on average (21% of the mean depth), though both in gaps of over 3.5 eV were 0.8 eV too high. Formation energies were checked only for 8 interstitial 3d metals in Si, and were 0.43 eV (16%) from measured ones on average, and mostly too low.", "formation_energies": "They are VASP's, and aren't shifted to our DFT code's, since no repeat in that code gave one. Only one of the host's elements is set by our DFT code's formation energy of the host. VASP's PAW files here are lighter, and on 247 binary compounds such files' formation energies differed from our DFT code's by 2% on average, but by up to 0.6 eV an ion in oxides."}, "values": {"stable_charges": null, "transition_levels": null, "formation_energy_with_fermi_level_at_valence_band_top_eV": null, "formation_energy_with_fermi_level_in_mid_gap_eV": null}}, "HSE06": {"method": {"name": "HSE06 supercell at one k-point, with the atoms relaxed from where r²SCAN left them after a search in PBEsol, and also from where the other hybrid did, and corrected for its size", "program": "Our DFT code, after the semilocal runs in VASP 6.6.1, with our own scripts for the search, the relaxations and the size correction", "known_error": "As it's run here, against 45 measured levels of 3d metals on a site (19 in Si or Ge), this method was 0.18 eV off on average, or 16% of the gap (101% at worst), where guessing mid-gap is 24% off. Any that it didn't find in the gap (7) count as at its edge. That missed our pass mark, since it often mistook the change from one guest to another. As it's run here, 30 levels of 3d metals were 0.18 eV from measured ones on average, or 21% of their mean depth. Any that it didn't find in the gap (5) count as at its edge. The tests of the method as it's run here weren't blind: the calculation, and our rules for which values count, were refined after results on those cases had been seen, though nothing was fitted to them."}, "values": {"stable_charges": null, "transition_levels": null}}, "DD-RSH-CAM": {"method": {"name": "DD-RSH-CAM supercell at one k-point, with the atoms relaxed from where r²SCAN left them after a search in PBEsol, and also from where the other hybrid did, and corrected for its size", "program": "Our DFT code, after the semilocal runs in VASP 6.6.1, with our own scripts for the search, the relaxations and the size correction", "known_error": "As it's run here, against 42 measured levels of 3d metals on a site (19 in Si or Ge), this method was 0.23 eV off on average, or 19% of the gap (89% at worst), where guessing mid-gap is 24% off. Any that it didn't find in the gap (7) count as at its edge. That missed our pass mark, since it often mistook the change from one guest to another. It gave no value for 3 more. As it's run here, 27 levels of 3d metals were 0.44 eV from measured ones on average, or 51% of their mean depth. We count that as a miss. Any that it didn't find in the gap (7) count as at its edge. It gave no value for 3 more, which may be the harder ones. The tests of the method as it's run here weren't blind: the calculation, and our rules for which values count, were refined after results on those cases had been seen, though nothing was fitted to them."}, "values": {"stable_charges": null, "transition_levels": null}}}, "explaining_quantities": {"about": "These are for the first supercell, and the charges that came out stable, except those whose energy is only an estimate. Each functional relaxes from the last one's structure, and stops once it's predicted to gain under 8 meV more (16 in r²SCAN, after its first step), so distances may be a few hundredths of an Å off its own minimum, or still the last one's. One k-point can split bonds that should be equal, by as much as 6% for a soft centre in a narrow gap, and so a splitting of that size doesn't show a real distortion. A guest's move off its site may be false too. Orbitals are Kohn–Sham ones at the supercell's one k-point, which misses the band edges, and count from that functional's own valence-band top with no correction for the cell's charge, so they aren't transition levels. The nearest atoms needn't all be bonded.", "host_band_edges_on_r²SCAN's_structure_with_the_mean_potentials_aligned": {"r²SCAN": {"valence_band_top_eV": 0.0, "conduction_band_bottom_eV": 4.39}, "HSE06": {"valence_band_top_eV": -0.78, "conduction_band_bottom_eV": 4.54}}, "r²SCAN": {"moments_and_shares": "within VASP's atomic spheres", "nearest_atoms_of_the_replaced_atom_Å": {"O": [1.9, 1.9, 1.9, 1.9, 1.9, 1.9]}, "by_charge": {"+1": {"is_settled": false, "nearest_atoms_Å": {"O": [1.88, 1.88, 1.88, 1.88, 1.88, 1.88]}, "guest_off_its_site_Å": 0.0, "largest_move_of_a_host_atom_Å": 0.05, "the_cell's_moment_μB": 0, "highest_filled_orbital": {"eV": -0.13, "percent_on_the_guest": 0}, "lowest_empty_orbital": {"eV": 1.51, "percent_on_the_guest": 56}}, "0": {"is_settled": false, "nearest_atoms_Å": {"O": [1.9, 1.9, 1.9, 1.9, 2.02, 2.02]}, "guest_off_its_site_Å": 0.0, "largest_move_of_a_host_atom_Å": 0.13, "the_cell's_moment_μB": 1, "moment_on_the_guest_μB": 0.87, "highest_filled_orbital": {"eV": 0.81, "percent_on_the_guest": 47}, "lowest_empty_orbital": {"eV": 1.51, "percent_on_the_guest": 55}}, "-1": {"is_settled": false, "nearest_atoms_Å": {"O": [2.0, 2.0, 2.0, 2.0, 2.01, 2.01]}, "guest_off_its_site_Å": 0.0, "largest_move_of_a_host_atom_Å": 0.11, "the_cell's_moment_μB": 2, "moment_on_the_guest_μB": 1.64, "highest_filled_orbital": {"eV": 1.08, "percent_on_the_guest": 52}, "lowest_empty_orbital": {"eV": 4.61, "percent_on_the_guest": 74}}}}, "HSE06": {"moments_and_shares": "Hirshfeld's and Voronoi's, in our DFT code", "nearest_atoms_of_the_replaced_atom_Å": {"O": [1.9, 1.9, 1.91, 1.91, 1.91, 1.91]}, "by_charge": {"+1": {"is_settled": false, "guest_off_its_site_Å": 0.0, "largest_move_of_a_host_atom_Å": 0.06, "the_cell's_moment_μB": 0, "highest_filled_orbital": {"eV": -0.11, "percent_on_the_guest": 0}, "lowest_empty_orbital": {"eV": 2.87, "percent_on_the_guest": 51}}, "0": {"is_settled": false, "nearest_atoms_Å": {"O": [1.88, 1.88, 1.89, 1.89, 2.02, 2.02]}, "guest_off_its_site_Å": 0.0, "largest_move_of_a_host_atom_Å": 0.13, "the_cell's_moment_μB": 1, "moment_on_the_guest_μB": 0.87, "highest_filled_orbital": {"eV": 0.31, "percent_on_the_guest": 22}, "lowest_empty_orbital": {"eV": 2.93, "percent_on_the_guest": 53}}, "-1": {"is_settled": false, "nearest_atoms_Å": {"O": [2.01, 2.01, 2.01, 2.01, 2.01, 2.01]}, "guest_off_its_site_Å": 0.0, "largest_move_of_a_host_atom_Å": 0.11, "the_cell's_moment_μB": 2, "moment_on_the_guest_μB": 1.69, "highest_filled_orbital": {"eV": 0.56, "percent_on_the_guest": 30}, "lowest_empty_orbital": {"eV": 5.98, "percent_on_the_guest": 1}}}}, "DD-RSH-CAM": {"moments_and_shares": "Hirshfeld's and Voronoi's, in our DFT code", "nearest_atoms_of_the_replaced_atom_Å": {"O": [1.9, 1.9, 1.9, 1.9, 1.91, 1.91]}, "by_charge": {"+1": {"is_settled": false, "nearest_atoms_Å": {"O": [1.88, 1.88, 1.88, 1.88, 1.88, 1.88]}, "guest_off_its_site_Å": 0.0, "largest_move_of_a_host_atom_Å": 0.05, "the_cell's_moment_μB": 0, "moment_on_the_guest_μB": 0.93, "highest_filled_orbital": {"eV": -0.04, "percent_on_the_guest": 1}, "lowest_empty_orbital": {"eV": 2.86, "percent_on_the_guest": 30}}, "0": {"is_settled": false, "nearest_atoms_Å": {"O": [1.95, 1.95, 1.95, 1.95, 1.95, 1.95]}, "guest_off_its_site_Å": 0.0, "largest_move_of_a_host_atom_Å": 0.07, "the_cell's_moment_μB": 3, "moment_on_the_guest_μB": 2.4, "highest_filled_orbital": {"eV": -0.08, "percent_on_the_guest": 0}, "lowest_empty_orbital": {"eV": 4.8, "percent_on_the_guest": 81}}, "-1": {"is_settled": false, "nearest_atoms_Å": {"O": [2.01, 2.01, 2.01, 2.01, 2.02, 2.02]}, "guest_off_its_site_Å": 0.0, "largest_move_of_a_host_atom_Å": 0.12, "the_cell's_moment_μB": 2, "moment_on_the_guest_μB": 1.79, "highest_filled_orbital": {"eV": 0.08, "percent_on_the_guest": 8}, "lowest_empty_orbital": {"eV": 7.01, "percent_on_the_guest": 0}}}}}, "structure": {"host": {"relaxed_in": "r²SCAN", "relaxed_by": "our DFT code", "cell": {"a": 5.369, "c": 13.111}, "sites": [["La", "6a", 0, 0, 0.25], ["Al", "6b", 0, 0, 0], ["O", "18e", 0.47, 0, 0.25]], "starting_structure": "a measured one from the Crystallography Open Database"}, "defect_in_r²SCAN": {"supercell_vectors_Å": [[-5.369, 3.1, 8.74], [-5.369, -3.1, -8.74], [0.0, -6.199, 8.74]], "the_16_nearest_atoms_from_the_guest_by_charge_Å": {"+1, not settled": [["O", -0.19, -1.53, -1.07], ["O", 1.42, 0.58, -1.09], ["O", -1.22, 0.92, -1.09], ["O", 1.22, -0.92, 1.09], ["O", 0.19, 1.53, 1.08], ["O", -1.42, -0.59, 1.09], ["La", 0.0, 0.0, 3.27], ["La", 0.0, 0.0, -3.27], ["La", -2.7, -1.55, -1.09], ["La", -2.7, 1.56, 1.09], ["La", 2.7, 1.55, 1.1], ["La", 2.7, -1.56, -1.09], ["La", 0.01, 3.12, -1.09], ["La", 0.0, -3.12, 1.09], ["Al", -2.71, -1.58, 2.21], ["Al", -2.72, 1.56, -2.21]], "0, not settled": [["O", -1.26, 0.93, -1.08], ["O", 1.25, -0.93, 1.08], ["O", 1.42, 0.59, -1.12], ["O", -1.42, -0.59, 1.12], ["O", -0.22, -1.65, -1.14], ["O", 0.22, 1.65, 1.14], ["La", 0.01, -0.02, -3.25], ["La", -0.01, 0.01, 3.25], ["La", 0.0, 3.09, -1.07], ["La", -2.67, -1.56, -1.1], ["La", -2.68, 1.55, 1.09], ["La", 2.68, 1.55, 1.1], ["La", 0.01, -3.1, 1.06], ["La", 2.67, -1.56, -1.09], ["Al", -2.7, 1.55, -2.2], ["Al", 2.7, 1.56, -2.2]], "-1, not settled": [["O", -1.31, 1.0, -1.14], ["O", 1.52, 0.62, -1.15], ["O", -1.51, -0.63, 1.15], ["O", 1.31, -0.99, 1.15], ["O", -0.22, -1.64, -1.14], ["O", 0.22, 1.64, 1.14], ["La", 0.0, 0.0, -3.22], ["La", -0.01, 0.0, 3.22], ["La", 0.0, 3.06, -1.08], ["La", -2.65, -1.53, -1.08], ["La", -2.66, 1.53, 1.07], ["La", 0.01, -3.07, 1.08], ["La", 2.66, -1.53, -1.08], ["La", 2.66, 1.54, 1.08], ["Al", -2.71, 1.56, -2.21], ["Al", 2.71, 1.57, -2.2]]}}}, "notes": {"on all the methods": ["Charges from +1 to −3 were calculated, in a supercell of 80 atoms whose images lie 10.7 Å apart. There, at one mean-value k-point, away from Γ, VASP relaxed 26 defect structures with PBEsol, and then, with r²SCAN, the best at each charge that the defect held. A relaxation stops, often at its first step in the second functional, once it is predicted to gain under 4 meV more in the first or 8 meV in the second (16 after its first step), and that gain is counted. One that runs out of steps may have up to 50 meV left. The size correction (after Kumagai and Oba) uses a static permittivity of 26 to 29 by axis.", "Only the nearest neighbours are listed, so longer bonds may be left out.", "Every value leaves out spin–orbit coupling, which in r²SCAN hardly changes the host's gap.", "The host was relaxed with its symmetry kept. On a coarser k-mesh that both codes took, VASP's gap with the supercell's PAW files differs from our DFT code's in HSE06 by +0.005 eV (+0.1%), and in DD-RSH-CAM by +0.012 eV (+0.2%).", "DD-RSH-CAM's share of exact exchange comes from the electronic permittivity in r²SCAN, and wasn't made self-consistent. Fitted to the screening in the random-phase approximation on r²SCAN's bands, its inverse range is 1.53 Å⁻¹.", "The search can miss a lower structure. In the quickest 59 settled defects of a random sample, twelve further random starting structures at each charge that they held lowered the least energy at some Fermi level by over 0.1 eV in 8, in r²SCAN's first supercell, and by up to 1.3 eV (26% of that gap). This record's search had no such random structures.", "To scale any error here, 0.1 eV is 1.9% of this crystal's gap in HSE06. The tests and other runs of ours that the methods' notes cite mostly used earlier builds of the programs."], "on r²SCAN": ["The band edges are HSE06's, by our DFT code, 5.3 eV apart, with the top placed by VASP. Aligned by the mean electrostatic potential, HSE06's valence-band top lies 0.78 eV below r²SCAN's, and its conduction-band bottom 0.14 eV above r²SCAN's, whose gap is 4.39 eV with the supercell's settings. Unless it is said below, a deep level stays put while those edges move, so its depth changes by that edge's shift.", "The defect's levels aren't settled, since at a charge of −3 a run didn't finish or didn't settle.", "The study goes on without counting those runs of the defect, so none of the numbers below is settled.", "At a charge of −1, with two unpaired electrons and 82% of the atoms' spin on one Ni, it has 6 O at 2.00 Å, where Al had 6 O at 1.90 Å. At a charge of 0, with one unpaired electron and 76% of the atoms' spin on one Ni, it has 6 O at 1.90 to 2.02 Å, where Al had 6 O at 1.90 Å. At a charge of +1, it has 6 O at 1.88 Å, where Al had 6 O at 1.90 Å.", "Where the energy is below zero, the defect would form until it had moved the Fermi level.", "At a charge of 0 the defect can capture an electron from the conduction-band bottom, which frees 3.28 eV. Its luminescence isn't settled, since its levels aren't, so these numbers are only for information. The atoms then move, by 1.8 amu^½ Å in mass-weighted distance, and give 1.15 eV to phonons, so the emission peaks at 2.13 eV. Of that relaxation, 0.39 eV is the correction for the cell's size, mostly for the ions' polarisation beyond it. The motion and its forces are only those within the cell. By the forces that set off that motion, the phonons' mean energy is 80 meV, and so the Huang–Rhys factor is 14. That makes the band 0.71 eV wide at half its height in the cold, and 0.74 eV at 300 K. The two states' parabolas cross 0.99 eV up, which is the classical barrier to capture without light. Any error in HSE06's gap passes into these energies.", "At a charge of −3 at least one starting structure didn't settle, or moved atoms too far out for this cell, and is left out. Where Ni has a partly filled d or f shell, its levels are less sure, since r²SCAN misplaces such a shell. Much of the conduction-band bottom lies on La, whose 4f levels r²SCAN misplaces, so the defect's levels are less sure than usual.", "The chemical potentials rest on energies at 0 K in r²SCAN, by our DFT code, of the elements, the host and any competing phases, each relaxed within its symmetry and searched for lower magnetic states in small cells. Those phases were picked from lists of known and predicted crystals by earlier calculations and learned potentials' estimates, so one may have been missed. Unmeasured cells that seem to be only the host with a little of the guest weren't counted.", "The formation energy depends only on the difference between the two chemical potentials, and other pairs may give the same."], "on HSE06": ["The defect's levels aren't settled, since at a charge of −3 a run didn't finish or didn't settle. The study goes on without counting those runs of the defect, so none of the numbers below is settled.", "Our DFT code then relaxed the perfect cell and seven of the defect's structures in HSE06, on the same lattice. The perfect cell's atoms moved by up to 0.03 Å, which gained 0.03 eV, and the defect's structures were given the same moves beforehand. The valence-band top and the gap of 5.48 eV are HSE06's by our DFT code for the crystal's own cell, whose atoms were relaxed likewise, but on a k-mesh and with its symmetry kept. That widened the gap by 0.16 eV.", "At each structure's end our DFT code searched for a lower electronic state, with the net spin free. The atoms were held in that search, so it can miss a state that is lower only once they have moved. For the states that count it found none more than 0.03 eV lower.", "At a charge of +1 the defect was also relaxed from the structure and spin that it has in DD-RSH-CAM, which gave no clearly lower state that it holds tightly. At a charge of 0 the defect was also relaxed from the structure and spin that it has in DD-RSH-CAM, which gave no clearly lower state that it holds tightly.", "At a charge of −1, with two unpaired electrons and 84% of the atoms' spin on one Ni, it has 6 O at 2.01 Å, where Al had 6 O at 1.91 Å. At a charge of 0, with one unpaired electron and 79% of the atoms' spin on one Ni, it has 6 O at 1.88 to 2.02 Å, where Al had 6 O at 1.91 Å.", "In HSE06 some of the charge is in a band at a charge of −2, so that state is left out.", "The defect's own relaxation in HSE06 gained 0.03 eV at +1, 0.02 eV at 0, 0.01 eV at −1 and 0.02 eV at −3.", "At a charge of 0 the defect can capture an electron from the conduction-band bottom, which frees 3.92 eV. Its luminescence isn't settled, since its levels aren't, so these numbers are only for information. The atoms then move, by 1.9 amu^½ Å in mass-weighted distance, and give 1.34 eV to phonons, so the emission peaks at 2.58 eV. Of that relaxation, 0.40 eV is the correction for the cell's size, mostly for the ions' polarisation beyond it. The motion and its forces are only those within the cell. By the forces that set off that motion, the phonons' mean energy is 83 meV, and so the Huang–Rhys factor is 16. That makes the band 0.79 eV wide at half its height in the cold, and 0.82 eV at 300 K. The two states' parabolas cross 1.2 eV up, which is the classical barrier to capture without light. Any error in HSE06's gap passes into these energies.", "At a charge of −3 at least one starting structure didn't settle, or moved atoms too far out for this cell, and is left out. Where Ni has a partly filled d or f shell, its levels are less sure, since its starting structures and spins come from semilocal functionals, and a hybrid too can misplace such a shell. Much of the conduction-band bottom lies on La, whose 4f levels r²SCAN misplaces, so the defect's levels are less sure than usual."], "on DD-RSH-CAM": ["The defect's levels aren't settled, since at a charge of −3 a run didn't finish or didn't settle. The study goes on without counting those runs of the defect, so none of the numbers below is settled.", "Our DFT code then relaxed the perfect cell and seven of the defect's structures in DD-RSH-CAM, on the same lattice. The perfect cell's atoms moved by up to 0.02 Å, which gained 0.02 eV, and the defect's structures were given the same moves beforehand. The valence-band top and the gap of 6.42 eV are DD-RSH-CAM's by our DFT code for the crystal's own cell, whose atoms were relaxed likewise, but on a k-mesh and with its symmetry kept. That widened the gap by 0.10 eV. DD-RSH-CAM's share of exact exchange falls from 100% at short range to 23% at long range, which is the inverse of the crystal's electronic permittivity, and is half way between at 0.3 Å.", "At each structure's end our DFT code searched for a lower electronic state, with the net spin free. The atoms were held in that search, so it can miss a state that is lower only once they have moved. At a charge of +1 the state that counts is that search's, with opposed moments and no net spin, and lies 0.08 eV below the state with no net spin from which the search began, which is part of its gain on relaxing. At a charge of 0 the state that counts is that search's, with three unpaired electrons, and lies 0.49 eV below the state with one unpaired electron from which the search began, which is part of its gain on relaxing.", "At a charge of +1 the defect was also relaxed from the structure and spin that it has in HSE06, which gave no clearly lower state that it holds tightly. At a charge of 0 the defect was also relaxed from the structure and spin that it has in HSE06, which gave no clearly lower state that it holds tightly.", "That puts (+1/0) 3.53 eV and (0/−1) 3.28 eV below HSE06's conduction-band bottom.", "At a charge of −1, with two unpaired electrons and 89% of the atoms' spin on one Ni, it has 6 O at 2.01 Å, where Al had 6 O at 1.90 Å. At a charge of 0, with three unpaired electrons and 79% of the atoms' spin on one Ni, it has 6 O at 1.95 Å, where Al had 6 O at 1.90 Å. At a charge of +1, it has 6 O at 1.88 Å, where Al had 6 O at 1.90 Å.", "In DD-RSH-CAM some of the charge is in a band at a charge of −2, so that state is left out.", "The defect's own relaxation in DD-RSH-CAM gained 0.16 eV at +1, 0.52 eV at 0, 0.03 eV at −1 and 0.06 eV at −3.", "At a charge of 0 the defect can capture an electron from the conduction-band bottom, which frees 4.55 eV. Its luminescence isn't settled, since its levels aren't, so these numbers are only for information. The atoms then move, by 1.7 amu^½ Å in mass-weighted distance, and give 1.02 eV to phonons, so the emission peaks at 3.53 eV. Of that relaxation, 0.41 eV is the correction for the cell's size, mostly for the ions' polarisation beyond it. The motion and its forces are only those within the cell. By the forces that set off that motion, the phonons' mean energy is 83 meV, and so the Huang–Rhys factor is 12. That makes the band 0.69 eV wide at half its height in the cold, and 0.71 eV at 300 K. The two states' parabolas cross 3.1 eV up, which is the classical barrier to capture without light. Any error in DD-RSH-CAM's gap passes into these energies.", "At a charge of −3 at least one starting structure didn't settle, or moved atoms too far out for this cell, and is left out. Where Ni has a partly filled d or f shell, its levels are less sure, since its starting structures and spins come from semilocal functionals, and a hybrid too can misplace such a shell. Much of the conduction-band bottom lies on La, whose 4f levels r²SCAN misplaces, so the defect's levels are less sure than usual."]}, "run_times": ["HSE06 single point, with a search for lower states, in our DFT code, 2 runs (80 atoms): 240 to 730 s each on 8 vCPUs (AMD EPYC, Intel Xeon).", "HSE06 relaxation, with a search for lower states, in our DFT code, 8 runs (80 atoms): 300 to 2,953 s each on 8 vCPUs (AMD EPYC, Intel Xeon).", "HSE06 band edges of the host in our DFT code (10 atoms): 9 s on 16 vCPUs (AMD EPYC).", "HSE06 relaxation of the host's own cell in our DFT code (10 atoms): 35 s on 8 vCPUs (Intel Xeon).", "HSE06 band edges of the host in our DFT code (10 atoms): 36 s on 8 vCPUs (Intel Xeon).", "DD-RSH-CAM single point, with a search for lower states, in our DFT code, 2 runs (80 atoms): 349 to 1,228 s each on 8 vCPUs (AMD EPYC, Intel Xeon).", "DD-RSH-CAM relaxation, with a search for lower states, in our DFT code, 8 runs (80 atoms): 354 to 29,596 s each on 8 vCPUs (AMD EPYC, Intel Xeon).", "DD-RSH-CAM band edges of the host in our DFT code (10 atoms): 19 s on 16 vCPUs (AMD EPYC).", "DD-RSH-CAM relaxation of the host's own cell in our DFT code (10 atoms): 54 s on 8 vCPUs (Intel Xeon).", "DD-RSH-CAM band edges of the host in our DFT code (10 atoms): 38 s on 8 vCPUs (AMD EPYC)."]}